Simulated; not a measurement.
{"formula": "AlVO3", "space_group": "P-1", "property": "altermagnetism and spin splitting", "method": {"name": "r²SCAN+U (U = 1 eV on V)", "program": "dft", "known_error": "Its classing of a given order agreed with a second analysis for all 137 antiferromagnets in our tests, so it is as sure as the calculated order and structure."}, "notes": ["These values belong to the calculated collinear order, which may well not be the real one, and another order would have others.", "In the calculated order, spins are opposed in all of the V–V pairs at 2.85 Å and in none at 2.90 Å. The real crystal's pattern can be another.", "The remaining notes are on the crystal's structure and ground state.", "The crystal's structure is within 0.1 Å of space group R-3.", "In our tests on oxides, the gap in r²SCAN with a U missed measured ones by 0.5 eV on average, and was about as often too wide as too narrow.", "r²SCAN+U can choose the wrong magnetic order, or give one to a crystal that really has none.", "With a U, an order of the d orbitals can distort a crystal far more than it really does."], "caution": "The crystal's structure or ground state is in some doubt; see the notes after the results.", "values": {"is_altermagnet": false, "largest_spin_moment_within_a_sphere_μB": 1.49}, "structure": {"cell": {"a": 4.886, "b": 4.89, "c": 5.285, "alpha": 90.08, "beta": 116.94, "gamma": 119.83}, "sites": [["Al", "2i", 0.1996, 0.3505, 0.05], ["V", "2i", 0.2042, 0.8486, 0.5552], ["O", "2i", 0.0057, 0.058, 0.2398], ["O", "2i", 0.2865, 0.7311, 0.236], ["O", "2i", 0.3254, 0.5559, 0.763]], "relaxed_in": "r²SCAN+U (U = 1 eV on V)", "starting_structure": "a calculated one from the Materials Project"}, "ground_state": {"method": "r²SCAN+U", "program": "dft", "energy_above_hull_meV_per_atom": 22, "magnetic_order": "antiferromagnetic", "kind_of_order_is_decided_in_this_method": false}, "notes_on_the_results": {"notes": ["It isn't an altermagnet, since a translation takes one spin's atoms to the other's, which makes the two spins' bands the same at every k-point. None of the orders that were searched is one.", "The remaining notes are on the crystal's structure and ground state.", "The crystal's relaxation began in space group R-3 with 10 atoms in the primitive cell, and didn't keep that symmetry.", "Learned potentials relaxed some other structures of this formula and put them higher, and DFT didn't calculate them, so one may still be lower.", "The magnetic order is undecided, since the states that were compared may fill their orbitals differently."]}}